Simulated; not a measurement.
{"formula": "AcCoIrO6", "space_group": "P312", "property": "magnetic ground state among collinear orders", "method": {"name": "r²SCAN+U (U = 2.3 eV on Co)", "program": "dft", "known_error": "On oxides and halides with a U in our tests, it told rightly whether a magnet has a net moment or is an antiferromagnet in 158 of 184, missed measured ordered moments by 0.3 μB on average, and gave an order to 10 of 11 that really have none."}, "notes": ["The moments are spins alone, and a site's is that within a sphere whose radius is about 0.4 of its atom's shortest bond. That holds only a third to three quarters of a 4d or 5d ion's spin.", "The values with spin–orbit coupling rest on a further run, with no atom moved and the spins started along c. All the others leave it out.", "The magnetic orders were compared without spin–orbit coupling, which is strong on Ir, and can change which is lowest."], "caution": "Some of these results are doubtful; see the notes after them.", "structure": {"cell": {"a": 5.078, "c": 5.385}, "sites": [["Co", "1a", 0, 0, 0], ["Ac", "1d", "1/3", "2/3", 0.5], ["Ir", "1e", "2/3", "1/3", 0], ["O", "6l", 0.3295, 0.0401, 0.8027]], "relaxed_in": "r²SCAN+U (U = 2.3 eV on Co)", "starting_structure": "a calculated one from the Alexandria database"}, "values": {"magnetic_order": "antiferromagnetic", "kind_of_order_is_decided_in_this_method": true, "net_moment_μB_per_formula_unit": 0.0, "site_moments_μB": {"Co": [0.07, -0.07], "Ir": [1.08, -1.08], "O": [0.19, -0.19]}, "with_spin_orbit": {"sizes_of_spin_moments_μB": {"Ir": 0.99, "O": 0.17}}, "without_it_on_the_same_k_points": {"sizes_of_spin_moments_μB": {"Ir": 1.08, "O": 0.19}}, "list_of_orders": [{"order": "the ground state's order (spins opposed in all of the Ir–Ir pairs at 5.38 Å)", "energy_meV_per_magnetic_atom": -21}, {"order": "parallel spins", "energy_meV_per_magnetic_atom": 0}, {"order": "spins opposed in all of the Co–Ir pairs at 2.93 Å and none of the Ir–Ir pairs at 5.38 Å (2.8 μB on only half of the Co)", "energy_meV_per_magnetic_atom": 335}, {"order": "Co opposed to Ir (spins opposed in all of the Co–Ir pairs at 2.93 Å and none of the Ir–Ir pairs at 5.38 Å) (2.8 μB on Co)", "energy_meV_per_magnetic_atom": 661}]}, "ground_state": {"method": "r²SCAN+U", "program": "dft", "energy_above_hull_meV_per_atom": 1}, "notes_on_the_results": {"notes": ["By their coarse meshes of k-points, the list's energies can be several meV off.", "Spins are parallel out to 5.08 Å, and opposed in all of the Ir–Ir pairs at 5.38 Å and in all at 7.40 Å. The spins form alternating (001) layers, 5.4 Å apart.", "This is the lowest state found from 16 collinear starts. The list's distances and energies, per Ir, are from rougher runs with fewer k-points, on the structure relaxed from parallel spins. With the full k-points, and relaxed only where that promised a gain, this state lies 21 meV per Ir below parallel spins. Relaxing this order promised next to no gain, so its structure is the one to which the parallel start relaxed. The list leaves out further states, from +477 up. In the list, the states at 0, +335 and +661 are metals.", "The crystal has moments on Ir, which has no U, and in our tests on such compounds the gap in r²SCAN+U was typically a third of HSE06's."]}}